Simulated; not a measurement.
{"formula": "YCoSi2", "space_group": "Cmcm", "property": "Raman spectrum", "method": {"name": "harmonic modes at Γ, from force constants by perturbation theory in r²SCAN", "program": "The DFT code, with our own scripts for the modes and their symmetries", "known_error": "In our tests on 8 metals, half of 23 measured Raman lines were met within 2.1%, but three were 13 to 15% off."}, "notes": ["Only a few kinds of bond are examined in naming a mode's motion, so it may also stretch others.", "The lines' areas aren't calculated.", "The k-points can move a metal's low modes far: in our tests a denser mesh raised one by half in one metal, and made a large imaginary one real in another."], "caution": "Some of these results are doubtful; see the notes after them.", "structure": {"cell": {"a": 4.024, "b": 16.178, "c": 3.958}, "sites": [["Y", "4c", 0, 0.1085, 0.25], ["Co", "4c", 0, 0.3205, 0.25], ["Si", "4c", 0, 0.4567, 0.25], ["Si", "4c", 0, 0.7501, 0.25]], "relaxed_in": "r²SCAN", "starting_structure": "a calculated one from the Materials Project"}, "values": {"lines_allowed_by_symmetry": 12, "strongest_line_cm-1": null, "strongest_line_percent_of_area": null, "strongest_line_efficiency_1e-9_per_cm_per_sr": null, "total_efficiency_1e-9_per_cm_per_sr": null, "lines": [{"frequency_cm-1": 95, "symmetry": "B1g", "kinetic_energy_and_motion": "Co 65%, Si 32%"}, {"frequency_cm-1": 106, "symmetry": "B3g", "kinetic_energy_and_motion": "Co 65%, Si 30%"}, {"frequency_cm-1": 120, "symmetry": "B1g", "kinetic_energy_and_motion": "Y 77%, Si 19%"}, {"frequency_cm-1": 135, "symmetry": "B3g", "kinetic_energy_and_motion": "Y 91%"}, {"frequency_cm-1": 148, "symmetry": "Ag", "kinetic_energy_and_motion": "Y 100%"}, {"frequency_cm-1": 234, "symmetry": "B1g", "kinetic_energy_and_motion": "Si 81%, Y 19%"}, {"frequency_cm-1": 248, "symmetry": "Ag", "kinetic_energy_and_motion": "Co 84%, Si 16%"}, {"frequency_cm-1": 317, "symmetry": "Ag", "kinetic_energy_and_motion": "Si 100%; stretches Co–Si"}, {"frequency_cm-1": 350, "symmetry": "B1g", "kinetic_energy_and_motion": "Si 69%, Co 30%; stretches Co–Si"}, {"frequency_cm-1": 370, "symmetry": "B3g", "kinetic_energy_and_motion": "Si 90%"}, {"frequency_cm-1": 373, "symmetry": "B3g", "kinetic_energy_and_motion": "Si 78%, Co 22%; stretches Co–Si"}, {"frequency_cm-1": 419, "symmetry": "Ag", "kinetic_energy_and_motion": "Si 85%, Co 15%; stretches Co–Si"}], "optical_modes_by_where_symmetry_allows_them": {"Raman": "4Ag + 4B1g + 4B3g", "infrared": "3B1u + 3B2u + 3B3u"}}, "ground_state": {"method": "r²SCAN", "program": "dft", "energy_above_hull_meV_per_atom": 0, "magnetic_order": "none"}, "notes_on_the_results": {"notes": ["In r²SCAN the crystal has no gap, so any laser would be in resonance.", "A separate calculation of its harmonic spectrum, by frozen waves, found no imaginary mode at its own wavevectors."]}, "run_times": {"this_property": ["r²SCAN DFPT Γ-point phonons with their ground state (8 atoms, 672 k-points): 11 min on 16 vCPUs (AMD EPYC)."]}}